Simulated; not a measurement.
{"formula": "CsMgRhF6", "space_group": "Imma", "property": "band gap", "method": {"name": "HSE06, without phonons or spin–orbit coupling, but for the values that name the coupling", "program": "dft", "known_error": "In our tests on 13 compounds of Ru, Rh or Os without moments, to which it gave under 2.3 eV, HSE06's gap was always wider than the measured one, by 0.35 eV on average."}, "notes": ["If this gap lies between the filled and the empty d levels of Rh, excitations within that shell can absorb light far below it.", "Coordinates of k are in the reciprocal axes of the conventional cell."], "values": {"band_gap_eV": 3.65, "gap_type": "indirect", "valence_top_at": "zone-boundary point k = (0, 0, 1)", "conduction_bottom_at": "Γ", "least_direct_gap_eV": 3.69, "least_direct_gap_at": "Γ", "band_gap_with_spin_orbit_eV": 3.6}, "structure": {"cell": {"a": 7.274, "b": 7.319, "c": 10.455}, "sites": [["Cs", "4e", 0, 0.25, 0.6422], ["Mg", "4a", 0, 0, 0], ["Rh", "4c", 0.25, 0.25, 0.25], ["F", "4e", 0, 0.25, 0.3278], ["F", "4e", 0, 0.25, 0.9405], ["F", "16j", 0.1964, 0.0513, 0.1281]], "relaxed_in": "r²SCAN", "starting_structure": "a calculated one from the Alexandria database"}, "ground_state": {"method": "r²SCAN", "program": "dft", "energy_above_hull_meV_per_atom": 0, "band_gap_eV": 1.79, "magnetic_order": "none"}, "notes_on_the_results": {"notes": ["The gap with spin–orbit coupling is HSE06's, less the 0.05 eV that the coupling takes from the gap in r²SCAN on this structure."]}, "run_times": {"this_property": ["HSE06 single point with band energies (18 atoms, 48 k-points, bands at 5 k-points): 25 s on 16 vCPUs (AMD EPYC).", "r²SCAN+SOC single point with band energies (18 atoms, 48 k-points, with a search for the band edges over many further k-points): 9 s on 16 vCPUs (AMD EPYC).", "Together these used 9.1 vCPU-minutes.", "Of these, the runs added for a study of the band edges with spin–orbit coupling (methods run: r²SCAN+SOC) used 2.4 vCPU-minutes.", "A calculation may also rest on runs that weren't added for it."]}}